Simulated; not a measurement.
{"formula": "K2LiP", "space_group": "Cmcm", "property": "electric field gradients and quadrupole couplings", "method": {"name": "r²SCAN+rVV10", "program": "dft", "known_error": "In our tests on 74 crystals, 83 quadrupole couplings of various elements lay typically 10% from the measured ones, and within 25% four times in five, though small ones can be far off."}, "notes": ["The gradients are for atoms at rest. Vzz is the tensor's principal value of largest size. A coupling is the size of eQVzz/h, for the isotope's tabulated quadrupole moment Q (Stone, IAEA, INDC(NDS)-0833, 2021).", "The remaining notes are on the crystal's structure and ground state.", "The gap in r²SCAN+rVV10 is typically 20 to 30% too narrow, by our tests."], "values": {"sites": {"K": {"Vzz_1e21_V_per_m2": -1.56, "asymmetry": 0.67, "isotope": "39K", "quadrupole_coupling_size_MHz": 2.28, "highest_NQR_line_MHz": 1.22}, "Li": {"Vzz_1e21_V_per_m2": -0.5, "asymmetry": 0.05, "Vzz_axis": "towards a neighbouring P", "isotope": "7Li", "quadrupole_coupling_size_MHz": 0.484, "highest_NQR_line_MHz": 0.242}, "P": {"Vzz_1e21_V_per_m2": 1.29, "asymmetry": 0.25}}}, "structure": {"cell": {"a": 9.815, "b": 7.86, "c": 5.806}, "sites": [["K", "8g", 0.1666, 0.3686, 0.25], ["Li", "4a", 0, 0, 0], ["P", "4c", 0, 0.7586, 0.25]], "relaxed_in": "r²SCAN+rVV10", "starting_structure": "a calculated one, made by putting other elements into a structure from the Materials Project or the Crystallography Open Database and relaxing it with the learned potential PET-OMat"}, "ground_state": {"method": "r²SCAN+rVV10", "program": "dft", "energy_above_hull_meV_per_atom": 0, "magnetic_order": "none"}, "notes_on_the_results": {"notes": ["Among the atoms of Li, Vzz lies along 2 different directions."]}, "run_times": {"this_property": ["r²SCAN+rVV10 single point with electric field gradients (8 atoms, 180 k-points): 18 s on 4 vCPUs (Intel Xeon)."]}}